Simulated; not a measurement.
{"formula": "Ni3Rh3Pt2", "space_group": "Pmmm", "property": "electric field gradients and quadrupole couplings", "method": {"name": "r²SCAN", "program": "our DFT code", "known_error": "These runs use our DFT code's usual PAW data, as the ground state did."}, "notes": ["The gradients are for atoms at rest. Vzz is the tensor's principal value of largest size. A coupling is the size of eQVzz/h, for the isotope's tabulated quadrupole moment Q (Stone, IAEA, INDC(NDS)-0833, 2021). A site's number counts its element's sites in the structure's order.", "Spin–orbit coupling is left out, which can move the gradients at and beside Pt. In our tests it moved some heavy elements' by next to nothing, and Bi's in Bi₂Se₃ by over half.", "We haven't compared a gradient at Pt with measurement, so the known error doesn't cover it.", "The gradients are those of the magnetic state, whose order, uneven filling of the orbitals or slight distortion can give a site a gradient or an asymmetry that the structure's symmetry forbids. Where it makes a site's atoms differ, the largest is given. An NQR line leaves out the hyperfine field of that order, which would split it.", "The remaining notes are on the crystal's structure and ground state.", "The magnetic orders were compared without spin–orbit coupling, which is strong on Rh, and can change which is lowest.", "r²SCAN can give a metal moments that are too large, or that the real one lacks, and can choose the wrong order."], "caution": "Some of these results are doubtful; see the notes after them.", "structure": {"cell": {"a": 3.689, "b": 3.761, "c": 7.602}, "sites": [["Ni", "1a", 0, 0, 0], ["Ni", "2r", 0, 0.5, 0.2487], ["Rh", "1c", 0, 0, 0.5], ["Rh", "1f", 0.5, 0.5, 0], ["Rh", "1h", 0.5, 0.5, 0.5], ["Pt", "2s", 0.5, 0, 0.2432]], "relaxed_in": "r²SCAN", "starting_structure": "a calculated one from the Alexandria database"}, "values": {"sites": {"Ni1": {"Vzz_1e21_V_per_m2": -1.64, "asymmetry": 0.99, "isotope": "61Ni", "quadrupole_coupling_size_MHz": 6.44, "highest_NQR_line_MHz": 3.71}, "Ni2": {"Vzz_1e21_V_per_m2": -1.43, "asymmetry": 0.47, "isotope": "61Ni", "quadrupole_coupling_size_MHz": 5.62, "highest_NQR_line_MHz": 2.91}, "Rh1": {"Vzz_1e21_V_per_m2": 3.28, "asymmetry": 0.14}, "Rh2": {"Vzz_1e21_V_per_m2": 0.77, "asymmetry": 0.42}, "Rh3": {"Vzz_1e21_V_per_m2": 0.9, "asymmetry": 0.97}, "Pt": {"Vzz_1e21_V_per_m2": -3.47, "asymmetry": 0.02, "Vzz_axis": "along c"}}}, "ground_state": {"method": "r²SCAN", "program": "our DFT code", "energy_above_hull_meV_per_atom": 35, "magnetic_order": "ferromagnetic"}, "notes_on_the_results": {"notes": ["By Löwdin's projections in our DFT code, Pt's d orbitals hold 8.95 electrons, and dxy + dx²−y² − (dxz + dyz)/2 − dz² is +0.04, with z along the axis of Vzz. These counts move charge from anions to cations, so they compare only between sites with like neighbours, and to about 0.03 electron. A positive imbalance makes Vzz more positive, but uneven p orbitals, which aren't counted, often outweigh it.", "The gradient at Pt is what is left of large parts that cancel.", "The gradient at Ni1 and Ni2 is less sure than the known error says. In our repeats of gradients over 0.3 × 10²¹ V/m² that passed our other checks, our DFT code's and VASP's sizes differed by over a quarter at 17 of 48 sites of Ni, against 4% of the sites of most other elements.", "At Ni1, Ni2, Rh1, Rh2 and Rh3, a coarser mesh of k-points may change the gradient by up to a quarter, or by 0.04 × 10²¹ V/m² where it is small.", "Where the asymmetry is near 1, Vzz's sign and axis say little."]}, "run_times": {"this_property": ["Our DFT code, r²SCAN single point with electric field gradients, 3 runs (8 atoms, 3,808 k-points, spin-polarised): 2.7 to 4.8 min each on 16 vCPUs (Intel Xeon), summing to 10 min.", "Our DFT code, r²SCAN search for the lowest filling of the orbitals with electric field gradients (8 atoms, 3,808 k-points, spin-polarised): 1.7 min on 16 vCPUs (Intel Xeon).", "Our DFT code, r²SCAN single point with electric field gradients on a coarser k-mesh as a check, 3 runs (8 atoms, 1,764 k-points, spin-polarised): 57 to 87 s each on 16 vCPUs (Intel Xeon), summing to 3.5 min.", "Our DFT code, r²SCAN search for the lowest filling of the orbitals with electric field gradients on a coarser k-mesh as a check (8 atoms, 1,764 k-points, spin-polarised): 92 s on 16 vCPUs (Intel Xeon).", "Our DFT code, r²SCAN single point (8 atoms, 880 k-points, spin-polarised): 46 s on 16 vCPUs (AMD EPYC).", "Together these used 4.7 vCPU-hours."]}}